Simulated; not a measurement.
{"fragment": "CHCHO", "formula": "C2H2O", "face": "Rh(111)", "about": "Part of a network of reactions for the thermal atomic layer deposition of Rh on itself. The slab was cut from the crystal at rev-vdW-DF2's lattice (a = 3.811 Å), and is 6.6 Å thick, with its lowest 50% of atoms held. In rev-vdW-DF2's tests of this slab with Cl, CO and an adatom, a finer k-mesh than the energies' moved an energy of adsorption by up to 0.01 eV (0.6%), a wider cell (where the site was the same) by 0.04 eV (2.1%), and more held layers by 0.06 eV (3.0%), where the percentages are of those energies' mean size. The clean slab has no moment in rev-vdW-DF2, but r²SCAN+rVV10 has a magnetic state that is 3 meV an atom lower, which isn't used.", "method": "Plane-wave PAW DFT. rev-vdW-DF2 made the structures and vibrations, from starts that learned potentials proposed, and r²SCAN+rVV10, optB88-vdW and RPBE are single points on those structures. optB88-vdW is close kin to rev-vdW-DF2, so their agreement shows little, and RPBE has no dispersion, so it binds large fragments too weakly. A star marks what is adsorbed. Each fragment is alone in its cell on a clean face, where a film that grows is crowded and rough. Energies are electronic, with no zero-point energy unless they say so. The slab is Rh64, with its lowest 32 atoms held, in a cell of 1.01 nm² by 22.5 Å, with a dipole correction. Its k-mesh is 2×2 shifted for structures and 3×3 shifted for energies, which are extrapolated from a Gaussian smearing of 0.2 eV. Each energy had a search for lower electronic states. rev-vdW-DF2's also tested for a magnet, and the other methods have spin only where it found one. Free molecules and solids were relaxed in rev-vdW-DF2 too, in cells and meshes of their own, and each method has one cutoff for them and the slab. Atoms count as bonded within 1.22 times the sum of their covalent radii plus 0.1 Å, and hollows of different stacking aren't told apart. Wavenumbers are with the slab held still, so by the reduced mass the stretch of a bond to one of its atoms is too low, by up to about half where that atom is much the lighter.", "search": "The learned potential PET-MAD relaxed 48 starts, which were made by docking it at random sites. It then tried 32 changes to the lowest. Another learned potential relaxed 96 more starts. DFT relaxed 2 of the proposed structures.", "known_errors": ["Against 9 binding energies of H, O and small molecules on Ru, Rh and Ir, derived from measurements, the mean absolute error was 0.33 eV (29% of the mean size) in rev-vdW-DF2, 0.49 (43%) in r²SCAN+rVV10, 0.33 (29%) in optB88-vdW and 0.29 (25%) in RPBE. In rev-vdW-DF2, all of them were too strong. RPBE's error is mostly that of NH₃ and two alkanes, which it binds too weakly or not at all. In rev-vdW-DF2, 7 differences between them of over 0.2 eV (0.61 on average) were 25% off, and 100% had the right sign. So rev-vdW-DF2 missed our pass mark (0.2 eV and 25%, with differences under 50% off and 85% right in sign). Trends between faces are barely tested. No measured case had a halogen, a precursor or a large ligand, or was on Mo or a compound.", "A random 75 early fragments were searched again, about three times as hard and from another seed. In rev-vdW-DF2 that found a state over 0.1 eV lower (3% of a mean formation energy) in 6 of them, by at most 0.8 eV. The larger ones among them had had about 50 to 65 starts on PET-MAD, where later ones have 112."], "first_starts_that_became_something_else_on_PET-MAD": {"CHCO* + H*": 3}, "formation_energy_eV": {"reaction": "2 CH4(g) + H2O(g) → CHCHO* + 4 H2(g)", "rev-vdW-DF2": 2.15, "r²SCAN+rVV10": 2.31, "optB88-vdW": 2.1, "RPBE": 3.18, "range": "1.08 eV, 44% of their mean size (0.21 eV without RPBE)", "signs": "agree"}, "in_rev-vdW-DF2": {"bonded": "C to 2 Rh; O to 1 Rh", "bonds_to_the_slab_Å": {"C1–Rh(s)": [2.09, 2.09], "O5–Rh(s)": [2.07]}, "own_bonds_Å": {"C1–H2": 1.1, "C1–C3": 1.43, "C3–H4": 1.11, "C3–O5": 1.27}, "bader_charge_e": -0.44, "bader_charges_e": {"C1": -0.27, "H2": 0.03, "C3": 0.78, "H4": 0.06, "O5": -1.04}, "work_function_eV": {"clean": 5.43, "with_it": 5.01}, "d_band_centre_of_the_bonded_atoms_when_clean_eV": -1.77, "largest_move_of_a_slab_atom_Å": 0.09, "wavenumbers_cm-1": "94 135 235 299 328 447 668 765 915 1036 1189 1310 1428 2917 2939", "structure_Å": "C1 0.00 0.00 1.67; H2 0.82 0.47 2.24; C3 -1.00 -0.56 2.52; H4 -0.89 -0.47 3.62; O5 -2.05 -1.16 2.13; Rh(s) 0.53 -1.25 0.09; Rh(s) -0.82 1.08 0.08; Rh(s) -2.22 -1.27 0.07"}, "run_times": ["a search for a fragment's poses with the learned potential PET-MAD (69 atoms): 168 s on 16 vCPUs (AMD EPYC).", "relaxations with a learned potential, and not DFT (69 atoms): 19 s on one shared H100.", "rev-vdW-DF2 relaxation of a slab, 3 runs (64 to 69 atoms): 27 to 122 s each on 16 vCPUs (AMD EPYC).", "rev-vdW-DF2 single point on a slab, with a search for lower electronic states, 3 runs (64 to 69 atoms): 21 to 254 s each on 16 vCPUs (AMD EPYC).", "r²SCAN+rVV10 single point on a slab, with a search for lower electronic states, 2 runs (64 to 69 atoms): 103 to 117 s each on 16 vCPUs (AMD EPYC).", "optB88-vdW single point on a slab, with a search for lower electronic states, 2 runs (64 to 69 atoms): 40 to 43 s each on 16 vCPUs (AMD EPYC).", "RPBE single point on a slab, with a search for lower electronic states, 2 runs (64 to 69 atoms): 26 to 31 s each on 16 vCPUs (AMD EPYC).", "rev-vdW-DF2 force constants of an adsorbate by finite differences in the DFT code (69 atoms): 318 s on 16 vCPUs (AMD EPYC)."]}